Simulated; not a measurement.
{"material": "PbTiO₃/Sr₀.₅Pb₀.₅Hf₀.₂₅Ti₀.₇₅O₃ on SrTiO₃(001)", "family": "junctions of perovskite oxides", "design": {"substrate": "SrTiO3", "face": "001", "first": "PbTiO3", "second": "Sr0.5Pb0.5Hf0.25Ti0.75O3"}, "junction": "PbTiO₃/Sr₀.₅Pb₀.₅Hf₀.₂₅Ti₀.₇₅O₃ on SrTiO₃(001)", "structure": "perovskite", "substrate": "SrTiO₃", "face": "(001)", "method": {"program": "dft", "version": "0.2.0 for most permittivities and relaxations of superlattices", "settings": "PAW at 520 eV. Each layer is relaxed in r²SCAN as a strained bulk crystal. Its band edges are those of a dielectric-dependent hybrid, which is PBE0 with its share of exact exchange set once to the inverse of the layer's electronic permittivity in r²SCAN. r²SCAN adds the shifts from a finer k-mesh and from spin–orbit coupling. The potentials at the atoms of an r²SCAN superlattice line up the two layers, whose middles are held while the interfaces relax, and the barriers are the mean of its two interfaces'."}, "check_against_measurements": {"summary": "The barrier for holes was compared with five measured junctions (Schafranek et al., 2011; Treske et al., 2015; Baniecki et al., 2017; Kim et al., 2019; Hoffmann et al., 2026), which are too few for a verdict. Two of the five are photoemission values that their authors think 0.3 and 0.4 eV too small, and two more junctions were left out since laboratories disagree. Its mean error was 0.58 eV in a value, more than the measured values' mean size of 0.34 eV, and 0.43 eV in a change between two junctions, which beats predicting no change (0.73 eV) only through one of the five. Two barriers calculated as 1.1 eV were measured as 0.16 and 0.30 eV, and one calculated as −0.54 eV as 0.15 eV. HSE06, which hadn't been chosen beforehand, did better on the same five, with 0.37 eV in a value and 0.16 eV in a change. The barrier for electrons did worse than predicting no change, with a mean error of 1.2 eV on six junctions, whose values were derived from valence offsets and gaps, or from tunnelling fits that their authors call underestimates (Kim et al., 2017 and 2019; Cho et al., 2021). Alloys and the gaps are unchecked.", "properties": {"barrier for holes": {"bar": "missed, with too few cases, an error in a change of 0.43 eV, against a bar of 0.35 and 0.73 for predicting no change, and an error in a value of 0.58 eV, against a bar of 0.17", "least_change_taken_as_resolved": "0.75 eV"}}, "failed": {"barrier for electrons": "an error in a change of 0.83 eV, against a bar of 0.13 and 0.27 for predicting no change"}}, "warnings": "An alloy is one small ordered cell, the interfaces are undoped, and the atoms don't vibrate. Whether a layer could be grown, or would relax its strain, separate or take another structure, is untested. Each bulk layer keeps a centre of inversion, so a ferroelectric is calculated unpolarised. The superlattice's free planes can polarise. In five junctions with a titanate, barring their moves in the plane changed the r²SCAN line-up by up to 0.05 eV. Relaxed in the DFT code's r²SCAN, eleven alloys' lattice constants lay from 0.1% below to 0.8% above the interpolated ones, so an alloy's strains can be out by that much. Two B cations in equal amounts are in rock-salt order, whose gap may be far from a random alloy's. The layers share an AO plane at one interface and a BO₂ plane at the other, and the barriers are the mean of the two. Those planes leave no charge even where the cations' valences differ, so any electron gas is left out.", "definitions": "The barrier for electrons is the second layer's conduction edge less the first's, and that for holes is the first's valence edge less the second's. Of the four methods, the last is the result, and the only one that the check against measurements speaks of. The substrate only sets the lattice in the plane. Strain is positive under tension, against a lattice that in an alloy is interpolated linearly between calculated ones.", "barriers_from_the_first_layer_into_the_second_eV": {"r²SCAN": {"electrons": -0.025, "holes": -0.028}, "HSE06": {"electrons": -0.044, "holes": -0.011}, "dielectric-dependent hybrid": {"electrons": 0.07, "holes": 0.116}, "that hybrid with spin–orbit coupling": {"electrons": 0.094, "holes": 0.102}}, "calculated_alignment": "between straddling and staggered, as one barrier is under 0.1 eV", "layers": [{"material": "PbTiO₃", "is_an_ordered_model_of_an_alloy": false, "strains_along_the_cell_vectors_in_the_plane_percent": [-0.72, -0.72], "principal_strains_in_the_plane_percent": [-0.72, -0.72], "strain_along_the_growth_percent": 0.75, "mean_bonds_A": {"Ti–O": 1.966}, "mean_B_O_B_angles_degrees": {"in the plane": 171.3, "across the plane": 179.8}, "electronic_permittivity_r2scan": 7.59, "share_of_exact_exchange": 0.132, "orbitals_of_the_edges_r2scan": {"valence": {"O 2p": 0.729, "Pb 6s": 0.269}, "conduction": {"Ti 3d": 0.999}}, "gap_eV": {"r²SCAN": 1.809, "HSE06": 2.621, "dielectric-dependent hybrid": 2.442, "that hybrid with spin–orbit coupling": 2.41}, "structure_before_relaxing_A": {"symbols": ["O", "O", "O", "O", "O", "O", "O", "O", "O", "O", "O", "O", "Ti", "Ti", "Ti", "Ti", "Pb", "Pb", "Pb", "Pb"], "cell": [[5.524, 0.0, 0.0], [0.0, 5.524, 0.0], [0.0, 0.0, 7.903139]], "positions": [[1.2429, 1.5191, -0.197571], [4.0049, 1.2429, 0.197571], [1.5191, 4.2811, -0.197571], [4.2811, 4.0049, 0.197571], [0.276211, 0.0, 1.975785], [2.485789, 2.762, 1.975785], [1.5191, 1.2429, 4.14914], [4.2811, 1.5191, 3.753999], [1.2429, 4.0049, 4.14914], [4.0049, 4.2811, 3.753999], [-0.276211, 0.0, 5.927354], [3.038211, 2.762, 5.927354], [0.0, 0.0, 0.0], [2.762, 2.762, 0.0], [0.0, 0.0, 3.951569], [2.762, 2.762, 3.951569], [2.762, 0.0, 1.975785], [0.0, 2.762, 1.975785], [2.762, 0.0, 5.927354], [0.0, 2.762, 5.927354]]}, "structure_after_relaxing_A": {"symbols": ["O", "O", "O", "O", "O", "O", "O", "O", "O", "O", "O", "O", "Ti", "Ti", "Ti", "Ti", "Pb", "Pb", "Pb", "Pb"], "cell": [[5.524, 0.0, 0.0], [0.0, 5.524, 0.0], [0.0, -0.000672, 7.927784]], "positions": [[1.275947, 1.485381, 7.925175], [4.037947, 1.275946, 0.002609], [1.486053, 4.247381, 7.925175], [4.248053, 4.037946, 0.002609], [0.004009, -0.000168, 1.981946], [2.757991, 2.761832, 1.981946], [1.486053, 1.27561, 3.966501], [4.248053, 1.485717, 3.961283], [1.275947, 4.03761, 3.966501], [4.037947, 4.247717, 3.961283], [5.519991, -0.000504, 5.945838], [2.766009, 2.761496, 5.945838], [-0.0, -0.0, -0.0], [2.762, 2.762, -0.0], [0.0, -0.000336, 3.963892], [2.762, 2.761664, 3.963892], [2.761705, -0.000168, 1.981946], [0.000295, 2.761832, 1.981946], [2.762295, -0.000504, 5.945838], [-0.000295, 2.761496, 5.945838]]}}, {"material": "Sr₀.₅Pb₀.₅Hf₀.₂₅Ti₀.₇₅O₃", "is_an_ordered_model_of_an_alloy": true, "strains_along_the_cell_vectors_in_the_plane_percent": [-1.48, -1.48], "principal_strains_in_the_plane_percent": [-1.48, -1.48], "strain_along_the_growth_percent": 1.68, "mean_bonds_A": {"Hf–O": 2.058, "Ti–O": 1.965}, "mean_B_O_B_angles_degrees": {"in the plane": 165.4, "across the plane": 179.0}, "electronic_permittivity_r2scan": 6.08, "share_of_exact_exchange": 0.165, "orbitals_of_the_edges_r2scan": {"valence": {"O 2p": 0.741, "Pb 6s": 0.256}, "conduction": {"Ti 3d": 0.999}}, "gap_eV": {"r²SCAN": 1.756, "HSE06": 2.566, "dielectric-dependent hybrid": 2.628, "that hybrid with spin–orbit coupling": 2.606}, "structure_before_relaxing_A": {"symbols": ["O", "O", "O", "O", "O", "O", "O", "O", "O", "O", "O", "O", "Hf", "Ti", "Ti", "Ti", "Sr", "Pb", "Sr", "Pb"], "cell": [[5.524, 0.0, 0.0], [0.0, 5.524, 0.0], [0.0, 0.0, 8.001277]], "positions": [[1.2429, 1.5191, -0.200019], [4.0049, 1.2429, 0.200019], [1.5191, 4.2811, -0.200019], [4.2811, 4.0049, 0.200019], [0.276218, 0.0, 2.000319], [2.485782, 2.762, 2.000319], [1.2429, 1.5191, 4.200658], [4.0049, 1.2429, 3.800619], [1.5191, 4.2811, 4.200658], [4.2811, 4.0049, 3.800619], [-0.276218, 0.0, 6.000958], [3.038218, 2.762, 6.000958], [0.0, 0.0, 0.0], [2.762, 2.762, 0.0], [0.0, 0.0, 4.000639], [2.762, 2.762, 4.000639], [2.762, 0.0, 2.000319], [0.0, 2.762, 2.000319], [2.762, 0.0, 6.000958], [0.0, 2.762, 6.000958]]}, "structure_after_relaxing_A": {"symbols": ["O", "O", "O", "O", "O", "O", "O", "O", "O", "O", "O", "O", "Hf", "Ti", "Ti", "Ti", "Sr", "Pb", "Sr", "Pb"], "cell": [[5.524, 0.0, 0.0], [0.0, 5.524, 0.0], [0.000122, -0.004314, 8.063229]], "positions": [[1.157913, 1.685425, 8.053345], [3.816716, 1.138641, 0.01006], [1.707406, 4.381044, 8.053168], [4.366209, 3.83426, 0.009884], [0.014666, -0.003299, 2.073709], [2.743396, 2.763333, 2.032972], [1.478301, 1.282377, 4.039855], [4.203247, 1.439691, 4.019875], [1.320875, 4.079995, 4.043354], [4.045821, 4.237309, 4.023374], [5.509456, -0.001015, 5.98952], [2.780725, 2.756353, 6.030257], [-0.0, -0.0, -0.0], [2.762, 2.762, -0.0], [6.1e-05, -0.002157, 4.031614], [2.762061, 2.759843, 4.031614], [2.762001, -0.002728, 2.091446], [0.008688, 2.760601, 2.069964], [2.762121, -0.001586, 5.971782], [-0.008567, 2.759085, 5.993265]]}}], "superlattice": {"thicknesses_A": {"PbTiO₃": 21.8, "Sr₀.₅Pb₀.₅Hf₀.₂₅Ti₀.₇₅O₃": 26.2}, "atoms_held": [1, 3, 6, 8, 11, 14, 17, 20, 23, 26, 29, 31, 34, 36, 39, 42, 45, 48, 51, 53, 56, 59, 63, 66, 70, 73, 76, 79, 82, 85, 89, 92, 95, 98, 102, 105, 108, 111, 115, 118], "structure_before_relaxing_A": {"symbols": ["O", "O", "O", "O", "O", "O", "O", "O", "O", "O", "O", "O", "O", "O", "O", "O", "O", "O", "O", "O", "O", "O", "O", "O", "O", "O", "O", "O", "O", "O", "O", "O", "O", "Ti", "Ti", "Ti", "Ti", "Ti", "Ti", "Ti", "Ti", "Ti", "Ti", "Ti", "Pb", "Pb", "Pb", "Pb", "Pb", "Pb", "Pb", "Pb", "Pb", "Pb", "Pb", "O", "O", "O", "O", "O", "O", "O", "O", "O", "O", "O", "O", "O", "O", "O", "O", "O", "O", "O", "O", "O", "O", "O", "O", "O", "O", "O", "O", "O", "O", "O", "O", "O", "O", "O", "O", "O", "O", "O", "Hf", "Hf", "Hf", "Ti", "Ti", "Ti", "Ti", "Ti", "Ti", "Ti", "Ti", "Ti", "Ti", "Sr", "Sr", "Sr", "Pb", "Pb", "Pb", "Sr", "Sr", "Sr", "Sr", "Pb", "Pb", "Pb"], "cell": [[5.524, 0.0, 0.0], [0.0, 5.524, 0.0], [0.000396, -0.015868, 48.0069]], "positions": [[1.276344, 1.470185, 48.004291], [1.275947, 1.485381, 7.925175], [1.275947, 1.484709, 15.852959], [4.037947, 1.275274, 7.930393], [4.037947, 1.274602, 15.858177], [1.48645, 4.232185, 48.004291], [1.486053, 4.247381, 7.925175], [1.486053, 4.246709, 15.852959], [4.248053, 4.037274, 7.930393], [4.248053, 4.036602, 15.858177], [0.004009, -0.000168, 1.981946], [0.004009, -0.00084, 9.90973], [0.004009, -0.001512, 17.837514], [2.757991, 2.761832, 1.981946], [2.757991, 2.76116, 9.90973], [2.757991, 2.760488, 17.837514], [1.486053, 1.27561, 3.966501], [1.486053, 1.274938, 11.894285], [1.486053, 1.274266, 19.822069], [4.248053, 1.485717, 3.961283], [4.248053, 1.485045, 11.889067], [4.248053, 1.484373, 19.816851], [1.275947, 4.03761, 3.966501], [1.275947, 4.036938, 11.894285], [1.275947, 4.036266, 19.822069], [4.037947, 4.247717, 3.961283], [4.037947, 4.247045, 11.889067], [4.037947, 4.246373, 19.816851], [5.519991, -0.000504, 5.945838], [5.519991, -0.001176, 13.873622], [2.766009, 2.761496, 5.945838], [2.766009, 2.760824, 13.873622], [2.766009, 2.760152, 21.801406], [0.0, 0.0, 0.0], [5.524, -0.000672, 7.927784], [5.524, -0.001344, 15.855568], [2.762, 2.761328, 7.927784], [2.762, 2.760656, 15.855568], [5.524, -0.000336, 3.963892], [5.524, -0.001008, 11.891676], [5.524, -0.00168, 19.81946], [2.762, 2.761664, 3.963892], [2.762, 2.760992, 11.891676], [2.762, 2.76032, 19.81946], [2.761705, -0.000168, 1.981946], [2.761705, -0.00084, 9.90973], [2.761705, -0.001512, 17.837514], [0.000295, 2.761832, 1.981946], [0.000295, 2.76116, 9.90973], [0.000295, 2.760488, 17.837514], [2.762295, -0.000504, 5.945838], [2.762295, -0.001176, 13.873622], [5.523705, 2.761496, 5.945838], [5.523705, 2.760824, 13.873622], [5.523705, 2.760152, 21.801406], [1.157822, 1.686813, 23.807329], [1.157944, 1.682499, 31.870558], [1.158066, 1.678185, 39.933787], [3.816747, 1.135715, 23.827273], [3.816869, 1.131401, 31.890502], [3.816991, 1.127087, 39.953731], [3.816716, 1.138641, 0.01006], [1.707315, 4.382432, 23.807152], [1.707437, 4.378118, 31.870381], [1.707559, 4.373804, 39.93361], [4.36624, 3.831334, 23.827097], [4.366362, 3.82702, 31.890326], [4.366484, 3.822706, 39.953555], [4.366209, 3.83426, 0.009884], [0.014697, -0.006225, 25.890922], [0.014819, -0.010539, 33.954151], [0.014941, 5.509147, 42.01738], [2.743427, 2.760407, 25.850185], [2.743549, 2.756093, 33.913414], [2.743671, 2.751779, 41.976643], [1.478332, 1.279451, 27.857068], [1.478454, 1.275137, 35.920297], [1.478576, 1.270823, 43.983526], [4.203278, 1.436765, 27.837088], [4.2034, 1.432451, 35.900317], [4.203522, 1.428137, 43.963546], [1.320906, 4.077069, 27.860567], [1.321028, 4.072755, 35.923796], [1.32115, 4.068441, 43.987025], [4.045852, 4.234383, 27.840587], [4.045974, 4.230069, 35.903816], [4.046096, 4.225755, 43.967045], [5.509365, 0.000373, 21.743504], [5.509487, -0.003941, 29.806733], [5.509609, -0.008255, 37.869962], [5.509731, -0.012569, 45.933191], [2.780756, 2.753427, 29.84747], [2.780878, 2.749113, 37.910699], [2.781, 2.744799, 45.973928], [5.524031, -0.002926, 23.817213], [5.524153, -0.00724, 31.880442], [5.524275, -0.011554, 39.943671], [2.762031, 2.759074, 23.817213], [2.762153, 2.75476, 31.880442], [2.762275, 2.750446, 39.943671], [2.762, 2.762, 0.0], [5.524092, -0.005083, 27.848827], [5.524214, -0.009397, 35.912056], [5.524336, -0.013711, 43.975285], [2.762092, 2.756917, 27.848827], [2.762214, 2.752603, 35.912056], [2.762336, 2.748289, 43.975285], [2.762032, -0.005654, 25.908659], [2.762154, -0.009968, 33.971888], [2.762276, 5.509718, 42.035117], [0.008719, 2.757675, 25.887177], [0.008841, 2.753361, 33.950406], [0.008963, 2.749047, 42.013635], [2.76203, -0.000198, 21.725766], [2.762152, -0.004512, 29.788995], [2.762274, -0.008826, 37.852224], [2.762396, -0.01314, 45.915453], [5.515464, 2.756159, 29.810478], [5.515586, 2.751845, 37.873707], [5.515708, 2.747531, 45.936936]]}, "structure_after_relaxing_A": {"symbols": ["O", "O", "O", "O", "O", "O", "O", "O", "O", "O", "O", "O", "O", "O", "O", "O", "O", "O", "O", "O", "O", "O", "O", "O", "O", "O", "O", "O", "O", "O", "O", "O", "O", "Ti", "Ti", "Ti", "Ti", "Ti", "Ti", "Ti", "Ti", "Ti", "Ti", "Ti", "Pb", "Pb", "Pb", "Pb", "Pb", "Pb", "Pb", "Pb", "Pb", "Pb", "Pb", "O", "O", "O", "O", "O", "O", "O", "O", "O", "O", "O", "O", "O", "O", "O", "O", "O", "O", "O", "O", "O", "O", "O", "O", "O", "O", "O", "O", "O", "O", "O", "O", "O", "O", "O", "O", "O", "O", "O", "Hf", "Hf", "Hf", "Ti", "Ti", "Ti", "Ti", "Ti", "Ti", "Ti", "Ti", "Ti", "Ti", "Sr", "Sr", "Sr", "Pb", "Pb", "Pb", "Sr", "Sr", "Sr", "Sr", "Pb", "Pb", "Pb"], "cell": [[5.524, 0.0, 0.0], [0.0, 5.524, 0.0], [0.000396, -0.015868, 48.0069]], "positions": [[1.388876, 1.285067, 47.91964], [1.275947, 1.485381, 7.925175], [1.241145, 1.473453, 15.845983], [4.037947, 1.275274, 7.930393], [4.007192, 1.289112, 15.843931], [1.287781, 4.037378, 47.949311], [1.486053, 4.247381, 7.925175], [1.393955, 4.203843, 15.853271], [4.248053, 4.037274, 7.930393], [4.156322, 4.085031, 15.858643], [-0.061207, -0.067382, 1.94143], [0.004009, -0.00084, 9.90973], [-0.085668, 0.015691, 17.829755], [2.687107, 2.691202, 1.945774], [2.757991, 2.76116, 9.90973], [2.672945, 2.75566, 17.834504], [1.356923, 1.329751, 3.95199], [1.486053, 1.274938, 11.894285], [1.367467, 1.345143, 19.837064], [4.083818, 1.316145, 3.935648], [4.248053, 1.485045, 11.889067], [4.113611, 1.396632, 19.834847], [1.300636, 4.059424, 3.934322], [1.275947, 4.036938, 11.894285], [1.289522, 4.09654, 19.826216], [4.099874, 4.114278, 3.946662], [4.037947, 4.247045, 11.889067], [4.027048, 4.211708, 19.828235], [5.477328, -0.046149, 5.934002], [5.519991, -0.001176, 13.873622], [2.721429, 2.710796, 5.934805], [2.766009, 2.760824, 13.873622], [2.681223, 2.762103, 21.810559], [0.059868, 0.06752, -0.042818], [5.524, -0.000672, 7.927784], [5.60312, -0.004598, 15.84242], [2.762, 2.761328, 7.927784], [2.845944, 2.750566, 15.862497], [5.583952, 0.068251, 3.947712], [5.524, -0.001008, 11.891676], [5.607053, -0.013495, 19.795384], [2.824958, 2.831336, 3.933843], [2.762, 2.760992, 11.891676], [2.866976, 2.754272, 19.85279], [2.918029, 0.16527, 1.943576], [2.761705, -0.00084, 9.90973], [2.945071, -0.018805, 17.830144], [0.175395, 2.928867, 1.944409], [0.000295, 2.76116, 9.90973], [0.204934, 2.738432, 17.830736], [2.861987, 0.114625, 5.930941], [2.762295, -0.001176, 13.873622], [5.624684, 2.86908, 5.934852], [5.523705, 2.760824, 13.873622], [5.666982, 2.736733, 21.766378], [1.139191, 1.690128, 23.841488], [1.157944, 1.682499, 31.870558], [1.159211, 1.679009, 39.925314], [3.798551, 1.136705, 23.835953], [3.816869, 1.131401, 31.890502], [3.812799, 1.130118, 39.95597], [4.1019, 1.341111, -0.060714], [1.677706, 4.371198, 23.842991], [1.707437, 4.378118, 31.870381], [1.700177, 4.369144, 39.941331], [4.323352, 3.854752, 23.852805], [4.366362, 3.82702, 31.890326], [4.354655, 3.831139, 39.948563], [4.061028, 4.157282, -0.079488], [-0.015248, 0.002518, 25.907409], [0.014819, -0.010539, 33.954151], [0.003327, 5.476073, 42.031792], [2.691462, 2.746696, 25.864358], [2.743549, 2.756093, 33.913414], [2.690744, 2.744126, 41.991186], [1.435152, 1.283128, 27.86599], [1.478454, 1.275137, 35.920297], [1.448286, 1.239097, 43.997477], [4.156388, 1.418809, 27.863898], [4.2034, 1.432451, 35.900317], [4.157498, 1.39158, 43.992296], [1.288722, 4.071565, 27.860479], [1.321028, 4.072755, 35.923796], [1.263893, 4.020331, 43.999642], [4.006667, 4.229405, 27.855612], [4.045974, 4.230069, 35.903816], [4.000466, 4.209854, 43.983742], [5.503995, 0.006782, 21.764121], [5.505047, -0.01795, 29.813007], [5.509609, -0.008255, 37.869962], [5.507378, -0.087422, 45.974068], [2.715773, 2.756359, 29.854697], [2.780878, 2.749113, 37.910699], [2.683519, 2.741709, 45.974359], [5.528993, -0.006043, 23.826091], [5.524153, -0.00724, 31.880442], [5.528554, -0.002479, 39.960072], [2.793522, 2.751438, 23.865045], [2.762153, 2.75476, 31.880442], [2.776726, 2.75332, 39.922567], [2.843173, 2.816615, -0.077877], [5.582847, 0.002474, 27.853681], [5.524214, -0.009397, 35.912056], [5.580602, 0.031276, 44.02149], [2.844334, 2.768811, 27.871551], [2.762214, 2.752603, 35.912056], [2.844214, 2.781, 43.954711], [2.792843, -0.008423, 25.918298], [2.762154, -0.009968, 33.971888], [2.790057, 5.523999, 42.044724], [0.120865, 2.754934, 25.895508], [0.008841, 2.753361, 33.950406], [0.109176, 2.791546, 42.032121], [2.799625, -0.01782, 21.749512], [2.788513, -0.001169, 29.797812], [2.762274, -0.008826, 37.852224], [2.826477, 0.035899, 45.978641], [5.611523, 2.763481, 29.81764], [5.515586, 2.751845, 37.873707], [5.680605, 2.862458, 45.981905]]}}, "run_times": ["r²SCAN relaxation of a strained layer in the DFT code, 4 runs (20 atoms): 59 to 90 s each on 16 vCPUs (AMD EPYC, Intel Xeon).", "r²SCAN bands and permittivity of a strained layer in the DFT code, 2 runs (20 atoms): 157 to 191 s each on 16 vCPUs (Intel Xeon).", "r²SCAN, HSE06, dielectric-dependent hybrid and spin–orbit levels of a strained layer in the DFT code, 2 runs (20 atoms): 142 to 279 s each on 16 vCPUs (AMD EPYC, Intel Xeon).", "r²SCAN relaxation of the superlattice (120 atoms): 461 s on 16 vCPUs (AMD EPYC)."]}